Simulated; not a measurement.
{"formula": "HfSnS3", "space_group": "Pnma", "property": "spin–orbit splittings at the band edges", "method": {"name": "r²SCAN with spin–orbit coupling", "program": "dft", "known_error": "In our tests on 11 semiconductors with no atom heavier than tellurium, r²SCAN's split-off energies were typically 5% under the measured ones (in Carrier and Wei, arXiv:cond-mat/0403409), while its gaps are usually too narrow, and its spin splittings have had only one test against measurement (Sakano et al., arXiv:1205.3005)."}, "notes": ["The bands, and so the gap, were made self-consistent with spin–orbit coupling, with no atom moved.", "The crystal has an inversion, which with time reversal keeps every level twofold, so no band's spins are split.", "Coordinates of k are in the reciprocal axes of the conventional cell.", "The remaining notes are on the crystal's structure and ground state.", "The gap in r²SCAN+rVV10 is typically 20 to 30% too narrow, by our tests."], "values": {"r²SCAN_gap_without_the_coupling_eV": 1.28, "r²SCAN_gap_with_the_coupling_eV": 1.28, "valence_top_at": "near k = (0.19, 0, 0)", "conduction_bottom_at": "Γ", "valence_spin_splitting_meV": 0, "valence_spin_splitting_coefficient_α_eV_Å": 0, "conduction_spin_splitting_meV": 0, "conduction_spin_splitting_coefficient_α_eV_Å": 0}, "structure": {"cell": {"a": 9.232, "b": 3.694, "c": 13.888}, "sites": [["Hf", "4c", 0.1604, 0.25, 0.0498], ["Sn", "4c", 0.0439, 0.25, 0.6712], ["S", "4c", 0.0142, 0.25, 0.8933], ["S", "4c", 0.1723, 0.25, 0.4942], ["S", "4c", 0.2691, 0.25, 0.2158]], "relaxed_in": "r²SCAN+rVV10", "starting_structure": "a measured one from the Crystallography Open Database"}, "ground_state": {"method": "r²SCAN+rVV10", "program": "dft", "energy_above_hull_meV_per_atom": 0, "magnetic_order": "none"}, "notes_on_the_results": {"notes": ["Without the coupling, neither edge is a threefold level that lies clear of the other bands, so no split-off energy is given."]}, "run_times": {"this_property": ["r²SCAN single point, 2 runs (20 atoms): 7 s (20 k-points) and 30 s (84 k-points) on 4 vCPUs (AMD EPYC).", "r²SCAN single point with band energies, 2 runs (20 atoms, 20 k-points): 11 s (bands at 20 k-points) and 14 s (bands at 92 k-points) on 16 vCPUs (AMD EPYC).", "r²SCAN+SOC single point with band energies (20 atoms, 20 k-points, with a search for the band edges over many further k-points): 28 s on 16 vCPUs (AMD EPYC).", "Together these used 17 vCPU-minutes."]}}